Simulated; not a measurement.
{"formula": "Sr2Ir3CuGe4", "space_group": "P-4m2", "property": "relaxed structure and formation energy", "method": {"name": "r²SCAN", "program": "dft", "known_error": "On alloys and other crystals with few anions or none in our tests, it missed measured formation enthalpies by 0.05 eV per atom and volumes by 1.5% on average. Its competing phases and elements may have used any of our builds. Put on one zero, their energies agreed within 0.13 meV per atom in nine of ten, but about one magnetic run in fifty ended in another state."}, "notes": ["A learned potential took the relaxation's first steps, and DFT finished it. No distortion of lower symmetry was looked for, except any that an order of spins or orbitals brings, so the crystal may be unstable against one.", "The values with spin–orbit coupling rest on a further run, with no atom moved. All the others leave it out.", "The hull is built from a list of measured and predicted phases of these elements, in the same method. Most of those were relaxed by a learned potential and then loosely by DFT, which in a few left the potential's cell as it was.", "In our tests the cohesive energies of 22 transition metals missed by 0.4 eV per atom on average, and a compound carries its elements' errors in proportion.", "The states at the Fermi level are averaged over about 0.1 eV.", "A label such as Ir1 counts that element's sites, in the structure's order.", "The formation energy is relative to fcc Sr (ferromagnetic in r²SCAN, unlike the real metal; the moments lower that metal by about 8 meV per Sr atom), fcc Ir, fcc Cu and diamond Ge.", "Our list of phases has no other structure of this formula, so none was compared."], "values": {"formation_energy_eV_per_atom": -0.546, "energy_above_hull_meV_per_atom": 96, "cohesive_energy_eV_per_atom": 4.98, "band_gap_eV": 0.0, "states_at_fermi_level_per_eV_per_atom": 0.53, "unenhanced_sommerfeld_coefficient_mJ_per_K2_per_mol_of_atoms": 1.26, "density_g_per_cm3": 9.74, "volume_Å3_per_atom": 18.86, "magnetic_order": "none", "formation_energy_with_spin_orbit_eV_per_atom": -0.538, "band_gap_with_spin_orbit_eV": 0.0, "states_at_fermi_level_with_spin_orbit_per_eV_per_atom": 0.56, "dimensions_of_bonding": 3, "is_polar": false, "nearest_neighbours_Å": {"Ir–Ge": 2.5, "Cu–Ge": 2.51, "Sr–Ir": 3.31}, "neighbours": {"Sr": "6 Ir (4 at 3.31 and 2 at 3.32 Å), 8 Ge at 3.31 Å and 2 Cu at 3.32 Å [1 more Ge at 3.79 Å]", "Ir1": "4 Ge at 2.51 Å, 4 Cu at 3.06 Å and 4 Sr at 3.32 Å", "Ir2": "5 Ge (4 at 2.50 and 1 at 2.51 Å) and 4 Sr at 3.31 Å", "Cu": "4 Ge at 2.51 Å, 4 Ir at 3.06 Å and 4 Sr at 3.32 Å", "Ge1 and Ge2": "4 Ir at 2.50 Å, 4 Ge at 3.06 Å and 4 Sr at 3.31 Å", "Ge3": "3 Ir at 2.51 Å, 2 Cu at 2.51 Å and 4 Sr at 3.31 Å [1 more Sr at 3.79 Å]"}, "shortest_distances_of_other_pairs_Å": {"Ir–Ir": 3.97}, "lowest_mixture_of_other_formulas": [{"formula": "SrIr2Ge2", "space_group": "I4/mmm", "share_of_atoms": 0.75, "formation_energy_eV_per_atom": -0.721, "structure_is_from": "the Materials Project"}, {"formula": "SrCu2Ge2", "space_group": "I4/mmm", "share_of_atoms": 0.25, "formation_energy_eV_per_atom": -0.403, "structure_is_from": "the Materials Project"}], "energy_above_that_mixture_meV_per_atom": 96}, "structure": {"cell": {"a": 4.329, "c": 10.065}, "sites": [["Sr", "2g", 0, 0.5, 0.2507], ["Ir", "1a", 0, 0, 0], ["Ir", "2g", 0, 0.5, 0.6252], ["Cu", "1b", 0.5, 0.5, 0], ["Ge", "1c", 0.5, 0.5, 0.5], ["Ge", "1d", 0, 0, 0.5], ["Ge", "2g", 0, 0.5, 0.8742]], "relaxed_in": "r²SCAN", "before_relaxation": {"source": "a calculated one from the Alexandria database", "space_group": "P-4m2", "cell": {"a": 4.375, "c": 10.123}, "sites": [["Sr", "2g", 0, 0.5, 0.251], ["Ir", "1a", 0, 0, 0], ["Ir", "2g", 0, 0.5, 0.6249], ["Cu", "1b", 0.5, 0.5, 0], ["Ge", "1c", 0.5, 0.5, 0.5], ["Ge", "1d", 0, 0, 0.5], ["Ge", "2g", 0, 0.5, 0.8745]]}}, "notes_on_the_results": {"notes": ["No lower state came from starting with parallel or opposed spins."]}, "run_times": {"relaxation_and_ground_state": ["The learned potential PET-MAD, first guess at the structure, which DFT may not use (10 atoms): 13 s on 4 vCPUs (Intel Xeon).", "r²SCAN single point, 9 runs (10 atoms): from 13 s (192 k-points, light settings) to 22 s (192 k-points, spin-polarised, light settings) on 4 vCPUs (AMD EPYC), summing to 2.4 min.", "r²SCAN single point, 3 runs (20 atoms, spin-polarised, light settings): from 17 s (100 k-points) to 31 s (128 k-points) on 16 vCPUs (AMD EPYC), summing to 69 s.", "r²SCAN relaxation (10 atoms, 196 k-points, 4 steps): 14 s on 4 vCPUs (AMD EPYC).", "r²SCAN single point with band energies (10 atoms, 256 k-points, bands at 126 k-points): 14 s on 16 vCPUs (AMD EPYC).", "r²SCAN single point with density of states (10 atoms, 147 k-points, 1,176-point k-mesh for the density of states): 48 s on 4 vCPUs (AMD EPYC).", "r²SCAN+SOC single point with density of states (10 atoms, 147 k-points, 1,176-point k-mesh for the density of states): 42 s on 16 vCPUs (AMD EPYC).", "Together these used 48 vCPU-minutes."]}}